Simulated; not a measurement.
{"formula": "Cs2AgBiBr6", "space_group": "Fm-3m", "property": "a first look at the mean thermal expansion and, from orthorhombic up, each axis's", "method": {"name": "quasi-harmonic phonons in a learned potential, starting from the crystal as relaxed in r²SCAN+rVV10", "program": "the learned potential PET-OMat", "settings": {"potential": "PET-OMat"}, "in_general": "The potential, not DFT, relaxes the crystal, whose phonons are calculated with it pulled and pushed. Grüneisen's relation gives the expansion, at the volume of 0 K. A potential's phonons can change erratically with strain. Which axis expands most is often wrong. The potential gives the forces and stresses. Our own scripts relax the crystal and take its compliance and force constants by finite differences, phonopy interpolates those, and the scripts sum over the modes."}, "caution": "Some of these results are doubtful; see the notes after them.", "values": {"mean_linear_thermal_expansion_at_300_K_by_a_learned_potential_in_10⁻⁶/K": null, "mean_linear_thermal_expansion_from_300_to_1000_K_by_a_learned_potential_in_10⁻⁶/K": null, "mean_Grüneisen_parameter_at_300_K_by_a_learned_potential": null, "thermal_pressure_coefficient_at_300_K_by_a_learned_potential_in_MPa/K": null, "Reuss_bulk_modulus_at_300_K_by_a_learned_potential_in_GPa": null, "heat_capacity_at_constant_pressure_at_300_K_by_a_learned_potential_in_J/(K·mol_of_atoms)": null, "thermal_expansion_along_a_at_300_K_by_a_learned_potential_in_10⁻⁶/K": null, "thermal_expansion_along_b_at_300_K_by_a_learned_potential_in_10⁻⁶/K": null, "thermal_expansion_along_c_at_300_K_by_a_learned_potential_in_10⁻⁶/K": null}, "structure": {"cell": {"a": 11.236}, "sites": [["Cs", "8c", 0.25, 0.25, 0.25], ["Ag", "4a", 0, 0, 0], ["Bi", "4b", 0.5, 0.5, 0.5], ["Br", "24e", 0.2472, 0, 0]], "relaxed_in": "r²SCAN+rVV10", "starting_structure": "a calculated one from the Materials Project"}, "notes_on_the_results": {"notes": ["Thermal expansion, quasi-harmonic to first order, in the learned potential PET-OMat, which learned PBE: not settled, since on a structure that the potential relaxed and DFT didn't, the crystal's phonons, averaged over its pulls and pushes, have an imaginary mode of 21i cm⁻¹ at q = (0.04, 0.04, 0.04), which has 100% of its kinetic energy on Br. It may be unstable, or turn so under a slight strain, but a potential can also invent such a mode. Here q is in the reciprocal axes of the conventional cell."]}, "run_times": {"this_calculation": ["The learned potential PET-OMat, relaxation (10 atoms): 11 s on 4 vCPUs (AMD EPYC).", "The learned potential PET-OMat, relaxation, and quasi-harmonic phonons in supercells (10-atom unit cell): 39 s on 4 vCPUs (AMD EPYC).", "Together these used 3.3 vCPU-minutes."]}}